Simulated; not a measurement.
{"material": "amorphous SiO₂/largely crystalline HfO₂ with an oxide layer of 75% La and 25% Al", "family": "dipole layers between amorphous silica and largely crystalline hafnia", "design": {"dopant": "La", "codopant": "Al", "share": 25}, "added_cations_1e14_per_cm2": {"Al": 1.81, "La": 5.44}, "method": "Learned potentials made this structure. NEP89 quenched the two films, and PET-MAD relaxed them, and then, with every mass set to 25 u, melted the middle of the stack at 5000 K, held it at 3200 K for 4.5 ps, cooled it to 1400 K in 9 ps and then to 100 K, and relaxed it. r²SCAN at 500 eV (PAW, Γ point, dipole correction) then relaxed it for up to 12 steps, towards 0.12 eV/Å. Atoms tagged 0 stayed where the potentials put them, and those tagged 2 moved as one body. The undoped stacks' and crystalline oxides' values were calculated beforehand in the DFT code, with the same PAW files. A threshold shift is the vacuum step of a blank, which is the same stack with a layer of HfO₂, less this stack's.", "check_against_measurements": "This method missed its check: for six elements, differences between mean shifts were 0.32 V off, where 0.25 was allowed and predicting no change gives 0.44. That supports a large change's direction, and not its size. The other quantities are unchecked. Measured with Al alone, in other stacks: +40 mV for each 10¹⁴/cm² (Suarez-Segovia et al., IEEE Electron Device Letters), and +0.12 V for 0.56 nm of its oxide (Zheng et al., IEEE Transactions on Electron Devices, 2022).", "limits": "There is no silicon channel, gate metal or fixed charge, and the layer was put at the interface by hand. The potentials have no explicit long-range electrostatics. PET-MAD's energies favour large dipoles more than r²SCAN's do, so it probably exaggerates differences between layers. The slab's free faces can set its gap. The melt's height is fixed by an assumed volume for each oxide, which the added thickness mostly repeats.", "note": "This is one small glass. Its step scatters from glass to glass by 0.6 to 1.2 V, depending on the layer, so only the mean of many is a prediction. A state's shares are as the DFT code divides it among the atoms, and another division would give other shares.", "zero_of_the_shifts": "The blank only adds HfO₂ to HfO₂, which should shift nothing, yet its vacuum step lies 0.26 ± 0.05 V from that of the stack with no layer, for an unknown cause. So the zero of these shifts is unsure by about that much, and those from the blank were mostly more negative than the measured ones.", "threshold_shift_of_all_cells_V": {"mean": -0.486, "standard_error": 0.073, "cells": 128, "mean_from_the_stack_with_no_layer": -0.221}, "r2SCAN": {"vacuum_step_hafnia_less_silica_eV": 0.09, "slab_gap_eV": 4.025, "highest_filled_state_shares": {"Si": 0.0, "O": 0.87, "Hf": 0.01, "La": 0.12, "Al": 0.0}, "lowest_empty_state_shares": {"Si": 0.27, "O": 0.66, "Hf": 0.01, "La": 0.05, "Al": 0.0}, "threshold_shift_V": -1.338, "largest_force_left_eV_per_angstrom": 0.102, "dopants": {"Al": {"effective_coordination_number": 3.97, "oxygen_bond_angstrom": 1.764, "share_of_its_oxygens_on_Si": 0.5, "share_of_its_oxygens_on_Hf": 0.25}, "La": {"effective_coordination_number": 5.0, "oxygen_bond_angstrom": 2.378, "share_of_its_oxygens_on_Si": 0.36, "share_of_its_oxygens_on_Hf": 0.55}}, "Si_O_Si_bridges": 41, "oxygens_on_one_Si": 14, "O_O_bonds": 0}, "structure_from_the_learned_potentials": {"cell_angstrom": [10.5, 10.5, 29.0], "elements": "Si O O O O O O Si O Si O O Si O Si Si O O O O O O O Si O Si Si Si O Si O O Si O Si O O O Si Si O O O O O O Si Si O O O O O O Si Si O O O O O Si Si O O O O Si O Si O Si Hf O O Hf O O Hf Hf Hf O O Hf O O Hf O O O O O O Hf Hf O O Hf O O O O O O O O Hf O O Hf O O Hf Hf O O Hf O O O O O O Hf O Hf O O O Hf O O O Hf Hf Hf Hf O O O O O Hf Hf O La O O O O La O O O La Al La Al La O O O O La", "tags": "11101010101011101001100101010110001111101001011000011100110100110100000121111222111222112121221211121112111222122122121122212111121221212121222211111111111111111111", "positions_angstrom": [[7.228, 2.633, 10.78], [4.513, 0.108, 11.655], [2.641, 4.894, 11.409], [4.388, 4.452, 6.059], [6.769, 7.146, 14.617], [7.135, 4.186, 5.992], [2.814, 2.22, 12.127], [8.097, 5.47, 6.367], [10.16, 9.141, 12.128], [2.338, 1.19, 5.803], [6.566, 1.466, 9.81], [5.652, 2.505, 7.436], [5.036, 7.846, 9.576], [7.671, 6.034, 10.16], [1.965, 3.652, 12.217], [0.326, 8.301, 8.428], [7.088, 10.03, 12.485], [5.387, 7.601, 8.037], [7.51, 8.94, 6.97], [4.099, 6.293, 13.642], [6.432, 5.319, 12.927], [2.685, 3.723, 7.771], [7.8, 0.941, 7.561], [10.282, 3.499, 10.205], [9.202, 10.196, 5.415], [4.867, 10.451, 16.275], [0.176, 9.542, 5.746], [5.689, 6.686, 13.522], [9.549, 5.746, 5.666], [3.167, 0.925, 11.179], [10.133, 5.111, 9.922], [5.148, 8.707, 5.775], [6.307, 1.23, 8.208], [0.181, 9.492, 7.36], [1.077, 9.046, 11.357], [5.167, 6.298, 10.296], [9.408, 7.669, 9.141], [3.541, 8.019, 10.098], [6.298, 5.242, 9.786], [5.132, 10.328, 6.031], [8.082, 1.132, 15.711], [1.743, 5.409, 5.831], [5.978, 4.854, 8.273], [5.33, 7.97, 12.442], [0.517, 6.892, 7.638], [3.199, 1.616, 9.663], [6.324, 3.71, 13.471], [0.481, 6.482, 6.064], [0.49, 7.967, 5.278], [2.345, 2.781, 5.346], [3.814, 0.568, 5.486], [6.007, 8.966, 10.211], [1.083, 8.801, 9.726], [8.774, 2.846, 10.274], [2.765, 4.144, 6.201], [6.256, 7.944, 6.706], [6.207, 3.864, 10.561], [4.817, 3.26, 13.621], [8.501, 5.274, 7.943], [7.115, 3.614, 14.884], [6.557, 0.323, 5.368], [7.849, 10.387, 6.299], [5.796, 9.509, 11.764], [1.811, 7.762, 12.09], [1.267, 0.123, 5.174], [0.802, 2.74, 9.192], [5.297, 0.058, 7.657], [2.272, 2.344, 8.516], [1.971, 1.234, 7.387], [5.749, 4.013, 6.882], [7.004, 6.656, 6.087], [9.021, 6.096, 9.24], [10.079, 2.242, 23.391], [1.909, 2.131, 18.243], [10.033, 0.406, 19.716], [0.591, 5.706, 19.71], [4.636, 0.475, 20.125], [3.681, 3.99, 23.818], [2.238, 7.489, 22.296], [4.829, 5.739, 23.384], [3.225, 3.928, 18.397], [5.576, 9.405, 15.324], [9.694, 5.693, 18.103], [10.077, 5.741, 23.4], [6.079, 5.74, 21.799], [6.121, 0.489, 23.765], [0.516, 2.218, 19.688], [1.971, 4.005, 20.102], [8.929, 7.492, 23.826], [2.923, 7.655, 16.378], [8.932, 0.498, 23.826], [1.961, 0.487, 20.222], [8.93, 3.99, 23.821], [4.828, 9.236, 23.39], [0.623, 9.193, 19.702], [0.828, 9.234, 21.814], [3.035, 3.836, 16.357], [8.521, 4.045, 18.588], [4.403, 2.224, 18.251], [0.872, 3.992, 23.764], [7.249, 7.676, 20.08], [4.725, 7.687, 19.586], [2.167, 9.269, 18.334], [3.356, 9.238, 22.002], [7.214, 5.733, 18.276], [10.015, 8.889, 17.898], [3.118, 7.307, 18.325], [8.608, 2.242, 22.002], [0.872, 0.491, 23.764], [7.494, 7.491, 22.292], [9.949, 7.462, 20.006], [3.68, 7.489, 23.817], [10.08, 9.24, 23.401], [5.756, 5.795, 19.627], [8.607, 9.243, 22.015], [3.353, 5.74, 22.001], [5.844, 2.275, 19.663], [0.835, 2.24, 21.809], [7.247, 3.886, 20.163], [7.197, 0.489, 19.926], [0.827, 5.744, 21.812], [3.359, 2.238, 22.008], [6.122, 3.996, 23.764], [3.214, 0.583, 18.606], [3.681, 0.487, 23.82], [5.865, 9.381, 19.707], [1.854, 5.695, 18.088], [7.037, 2.647, 17.828], [5.345, 1.448, 15.827], [7.495, 0.492, 22.298], [1.981, 7.391, 20.119], [8.606, 5.742, 22.011], [6.12, 7.486, 23.76], [8.563, 7.364, 18.496], [7.492, 3.992, 22.292], [3.402, 6.705, 11.685], [4.828, 2.239, 23.397], [8.678, 8.976, 14.826], [6.082, 2.246, 21.814], [4.746, 4.02, 19.922], [0.871, 7.492, 23.774], [6.082, 9.235, 21.807], [2.243, 3.989, 22.292], [2.244, 0.488, 22.293], [5.104, 10.053, 17.858], [9.289, 7.332, 13.412], [0.445, 3.35, 11.673], [9.693, 2.478, 18.094], [4.382, 5.679, 18.11], [3.238, 0.161, 16.3], [3.132, 2.178, 14.819], [1.92, 10.433, 11.445], [0.6, 0.48, 14.713], [0.4, 7.119, 14.783], [1.094, 9.195, 15.948], [7.098, 8.607, 15.587], [9.048, 0.566, 13.694], [6.847, 2.331, 16.037], [2.28, 5.734, 15.324], [7.4, 8.601, 17.352], [1.821, 3.952, 13.776], [7.224, 2.638, 12.426], [9.925, 4.021, 20.07], [8.602, 0.424, 17.848]]}, "structure_after_r2SCAN": {"cell_angstrom": [10.5, 10.5, 29.0], "elements": "Si O O O O O O Si O Si O O Si O Si Si O O O O O O O Si O Si Si Si O Si O O Si O Si O O O Si Si O O O O O O Si Si O O O O O O Si Si O O O O O Si Si O O O O Si O Si O Si Hf O O Hf O O Hf Hf Hf O O Hf O O Hf O O O O O O Hf Hf O O Hf O O O O O O O O Hf O O Hf O O Hf Hf O O Hf O O O O O O Hf O Hf O O O Hf O O O Hf Hf Hf Hf O O O O O Hf Hf O La O O O O La O O O La Al La Al La O O O O La", "tags": "11101010101011101001100101010110001111101001011000011100110100110100000121111222111222112121221211121112111222122122121122212111121221212121222211111111111111111111", "positions_angstrom": [[7.25, 2.669, 10.746], [4.573, 0.217, 11.612], [2.595, 4.965, 11.285], [4.388, 4.452, 6.059], [6.851, 7.275, 14.537], [7.135, 4.186, 5.992], [2.821, 2.313, 12.053], [8.097, 5.47, 6.367], [10.209, 9.268, 12.0], [2.338, 1.19, 5.803], [6.577, 1.493, 9.796], [5.652, 2.505, 7.436], [5.06, 7.902, 9.571], [7.668, 6.051, 10.133], [1.962, 3.736, 12.147], [0.326, 8.301, 8.428], [7.189, 10.22, 12.301], [5.387, 7.601, 8.037], [7.51, 8.94, 6.97], [4.192, 6.413, 13.529], [6.524, 5.482, 12.79], [2.685, 3.723, 7.771], [7.8, 0.941, 7.561], [10.286, 3.519, 10.175], [9.202, 10.196, 5.415], [5.006, 10.625, 16.06], [0.176, 9.542, 5.746], [5.783, 6.834, 13.416], [9.549, 5.746, 5.666], [3.222, 1.009, 11.138], [10.152, 5.13, 9.892], [5.148, 8.707, 5.775], [6.307, 1.23, 8.208], [0.181, 9.492, 7.36], [1.147, 9.117, 11.3], [5.181, 6.349, 10.292], [9.413, 7.679, 9.142], [3.567, 8.078, 10.076], [6.286, 5.266, 9.786], [5.132, 10.328, 6.031], [8.234, 1.387, 15.497], [1.743, 5.409, 5.831], [5.978, 4.854, 8.273], [5.443, 8.127, 12.378], [0.517, 6.892, 7.638], [3.264, 1.668, 9.616], [6.403, 3.881, 13.344], [0.481, 6.482, 6.064], [0.49, 7.967, 5.278], [2.345, 2.781, 5.346], [3.814, 0.568, 5.486], [6.034, 9.054, 10.13], [1.131, 8.799, 9.685], [8.779, 2.875, 10.182], [2.765, 4.144, 6.201], [6.256, 7.944, 6.706], [6.197, 3.878, 10.542], [4.909, 3.392, 13.382], [8.501, 5.274, 7.943], [7.139, 3.869, 14.779], [6.557, 0.323, 5.368], [7.849, 10.387, 6.299], [5.874, 9.636, 11.681], [1.86, 7.853, 12.072], [1.267, 0.123, 5.174], [0.81, 2.735, 9.187], [5.297, 0.058, 7.657], [2.272, 2.344, 8.516], [1.971, 1.234, 7.387], [5.749, 4.013, 6.882], [7.004, 6.656, 6.087], [9.023, 6.105, 9.234], [10.286, 2.47, 23.162], [2.118, 2.352, 18.007], [10.243, 0.643, 19.487], [0.794, 5.931, 19.487], [4.844, 0.669, 19.902], [3.888, 4.219, 23.588], [2.445, 7.717, 22.066], [5.036, 5.967, 23.154], [3.464, 4.148, 18.212], [5.705, 9.581, 15.1], [9.904, 5.922, 17.874], [10.284, 5.969, 23.17], [6.286, 5.968, 21.569], [6.328, 0.717, 23.536], [0.726, 2.453, 19.455], [2.174, 4.229, 19.877], [9.136, 7.72, 23.597], [3.097, 7.851, 16.17], [9.139, 0.726, 23.596], [2.16, 0.721, 19.998], [9.137, 4.218, 23.592], [5.035, 9.464, 23.16], [0.813, 9.42, 19.483], [1.035, 9.462, 21.585], [3.296, 4.061, 16.181], [8.732, 4.271, 18.367], [4.612, 2.43, 18.057], [1.079, 4.221, 23.534], [7.454, 7.876, 19.87], [4.939, 7.916, 19.37], [2.349, 9.492, 18.116], [3.563, 9.466, 21.772], [7.421, 5.956, 18.048], [10.189, 9.118, 17.689], [3.334, 7.542, 18.12], [8.815, 2.47, 21.772], [1.079, 0.719, 23.535], [7.701, 7.719, 22.063], [10.146, 7.682, 19.791], [3.888, 7.717, 23.587], [10.286, 9.468, 23.172], [5.974, 6.023, 19.408], [8.814, 9.471, 21.785], [3.56, 5.968, 21.771], [6.059, 2.489, 19.455], [1.042, 2.468, 21.579], [7.458, 4.114, 19.936], [7.405, 0.714, 19.679], [1.034, 5.972, 21.583], [3.566, 2.466, 21.778], [6.329, 4.224, 23.535], [3.409, 0.797, 18.406], [3.888, 0.715, 23.591], [6.086, 9.594, 19.47], [2.066, 5.918, 17.863], [7.23, 2.854, 17.635], [5.499, 1.62, 15.642], [7.702, 0.72, 22.068], [2.183, 7.616, 19.887], [8.813, 5.97, 21.782], [6.328, 7.714, 23.531], [8.765, 7.585, 18.293], [7.699, 4.22, 22.063], [3.408, 6.74, 11.64], [5.034, 2.467, 23.167], [8.745, 9.166, 14.687], [6.288, 2.474, 21.584], [4.962, 4.245, 19.706], [1.078, 7.72, 23.544], [6.289, 9.463, 21.578], [2.45, 4.217, 22.062], [2.451, 0.716, 22.064], [5.228, 10.223, 17.634], [9.342, 7.48, 13.331], [0.428, 3.377, 11.654], [9.915, 2.718, 17.86], [4.591, 5.912, 17.911], [3.383, 0.343, 16.059], [3.264, 2.377, 14.711], [1.987, 10.5, 11.355], [0.71, 0.637, 14.518], [0.464, 7.279, 14.701], [1.254, 9.384, 15.752], [7.193, 8.773, 15.46], [9.167, 0.731, 13.503], [6.975, 2.534, 15.875], [2.305, 5.905, 15.277], [7.521, 8.838, 17.217], [1.863, 4.107, 13.691], [7.352, 2.77, 12.381], [10.126, 4.254, 19.844], [8.813, 0.659, 17.626]]}, "run_times": ["melt and quench of 2 cells with the learned potential PET-MAD, 64 runs (164 atoms): 2,437 to 4,564 s each on 4 vCPUs (AMD EPYC, Intel Xeon).", "r²SCAN relaxation, 128 runs (164 atoms): 139 to 1,220 s each on 16 vCPUs (AMD EPYC, Intel Xeon).", "HSE06 single point, 4 runs (164 atoms): 522 to 1,167 s each on 16 vCPUs (AMD EPYC, Intel Xeon)."]}